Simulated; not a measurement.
{"formula": "Cu2CdSiSe3S", "space_group": "Cm", "property": "point defect", "of": {"defect": "S vacancy"}, "method": {"name": "HSE06 supercell at one k-point, with the atoms held where r²SCAN left them after a search in PBEsol, and corrected for its size", "program": "VASP 6.6.1, with our DFT code for the band gap and the permittivities, our DFT code for the step to the valence-band top, and pydefect 0.10.1 for the correction", "known_error": "Seven anion vacancies' levels were 0.5 eV from measured ones on average. Any check of this hybrid's levels against measurement, here or in the notes, used r²SCAN's step from the supercell's highest filled level to the valence-band top. None was repeated with the hybrid's own step, which is used here. That step is calculated in our DFT code, and is taken to be the same in VASP."}, "notes": ["Charges from +2 to −2 were calculated, in a supercell of 48 atoms whose images lie 10.4 Å apart. There, at one mean-value k-point, away from Γ, VASP relaxed 15 defect structures with PBEsol, and then, with r²SCAN, the best at each charge that the defect held. A relaxation stops, often at its first step in the second functional, once it is predicted to gain under 4 meV more in the first or 8 meV in the second, and that gain is counted. One that runs out of steps may have up to 50 meV left. The size correction (after Kumagai and Oba) uses a static permittivity of 10.1 to 11.2 by axis.", "Only the nearest neighbours are listed, so longer bonds may be left out.", "The remaining notes are on the crystal's structure and ground state.", "r²SCAN puts Cu's and Ag's filled d levels too high, so such a compound's gap is typically 0.6 to 1.1 eV too narrow, and can close."], "caution": "Some of these results are doubtful; see the notes after them.", "structure": {"cell": {"a": 7.996, "b": 8.022, "c": 6.658, "beta": 126.3}, "sites": [["Cu", "4b", 0, 0.2357, 0], ["Cd", "2a", 0.4883, 0, 0.4791], ["Si", "2a", 0.9994, 0, 0.4806], ["Se", "2a", 0.6423, 0, 0.2172], ["Se", "4b", 0.1274, 0.2235, 0.7484], ["S", "2a", 0.0897, 0, 0.2321]], "relaxed_in": "r²SCAN", "starting_structure": "a calculated one from the Open Quantum Materials Database"}, "values": {"host_band_gap_eV": 1.67, "stable_charges": [2, 0, -2], "further_charges_may_be_stable": true, "transition_levels": [{"charges": "+2/0", "above_valence_band_eV": 0.26, "below_conduction_band_eV": 1.41}, {"charges": "0/-2", "above_valence_band_eV": 1.67, "below_conduction_band_eV": 0.0}]}, "ground_state": {"method": "r²SCAN", "program": "our DFT code", "energy_above_hull_meV_per_atom": 7, "magnetic_order": "none"}, "notes_on_the_results": {"notes": ["VASP then ran HSE06 on five of the defect's structures and on the perfect cell, with the atoms held. Those are the states that were stable in r²SCAN or might become so, and the hybrid hasn't tested any other charge. The valence-band top is the perfect cell's highest level, moved by HSE06's own step from its k-point to the true top, and the gap of 1.7 eV is HSE06's by our DFT code. The step from the perfect cell's highest filled level to the valence-band top is 0.26 eV, by two HSE06 runs in our DFT code on r²SCAN's structures: the perfect supercell at its one k-point, and the crystal's own cell on a k-mesh. Having only one k-point shifts that level, usually downwards through the exact exchange, and counting the step from it cancels that error.", "As the Fermi level rises through the gap, the defect's charge goes from +2 to 0, then −2. (+2/0) lies 0.26 eV above the valence-band top and 1.41 eV below the conduction-band bottom. It takes more than one electron at once (negative U), and there the charge +1 lies 0.49 eV higher. (0/−2) lies 1.67 eV above the valence-band top and 0.00 eV below the conduction-band bottom. It takes more than one electron at once, but there the charge −1 lies 0.09 eV higher, so near that a negative U isn't shown.", "Counting from the valence-band top, the study from r²SCAN's energies, in the same gap, has (+2/0) at 0.37 eV; (0/−2) at 1.62 eV.", "At a charge of +2, one Si atom nearby moves 1.2 Å away from the site, and then has 3 Se at 2.25 to 2.28 Å and 2 Cu at 2.57 to 2.66 Å. At a charge of 0, one Cd atom nearby moves 1.0 Å towards the site, and then has 1 Si at 2.66 Å and 2 Se at 2.76 Å. At a charge of −2, one Cu atom nearby moves 1.6 Å towards the site, and then has 1 Si at 2.25 Å, 1 Cu at 2.45 Å and 1 Cd at 2.55 Å.", "That near the valence-band top, and at so high a charge, (+2/0) may not lie in the gap at all, given the error of the correction for the cell's size. That near the conduction-band bottom, and at so high a charge, (0/−2) may not lie in the gap at all, given the error of the correction for the cell's size."]}, "run_times": {"this_property": ["Our DFT code, r²SCAN single point (8 atoms, 60 k-points): 9 s on 4 vCPUs (AMD EPYC).", "Our DFT code, HSE06 single point with band energies (8 atoms, 100 k-points, bands at 2 k-points): 2.0 min on 16 vCPUs (Intel Xeon).", "Our DFT code, r²SCAN single point with band energies (8 atoms, 5×5×5 k-mesh, bands at 4 k-points): 28 s on 4 vCPUs (Intel Xeon).", "Our DFT code, r²SCAN DFPT Γ-point phonons, permittivity and Born charges with their ground state (8 atoms, 128 k-points, 432-point k-mesh for the density and further k-points of its own for the field's response): 2.2 min on 16 vCPUs (AMD EPYC).", "pydefect, finite-size charge corrections, 19 runs: 2 to 3 s each on 4 vCPUs, summing to 39 s.", "Our DFT code, HSE06 single point of the perfect supercell for the step to the valence-band top (48 atoms, 1 k-point): 18 s on 16 vCPUs (Intel Xeon).", "Our DFT code, HSE06 single point with band edges for the step to the valence-band top (8 atoms, 125 k-points): 22 s on 16 vCPUs (Intel Xeon).", "Its runs, timed or not, include those on the perfect crystal, and the semilocal search for the defect's structures."]}}